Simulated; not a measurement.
{"material": "amorphous SiO₂/largely crystalline HfO₂ with an oxide layer of 50% Ge and 50% Li, at 3.6×10¹⁴ cations/cm²", "family": "thinner and thicker dipole layers between amorphous silica and largely crystalline hafnia", "design": {"dopant": "Li", "codopant": "Ge", "share": 50, "cations": 4}, "added_cations_1e14_per_cm2": {"Ge": 1.81, "Li": 1.81}, "method": "Learned potentials made this structure. NEP89 quenched the two films, and PET-MAD relaxed them, and then, with every mass set to 25 u, melted the middle of the stack at 5000 K, held it at 3200 K for 4.5 ps, cooled it to 1400 K in 9 ps and then to 100 K, and relaxed it. r²SCAN at 500 eV (PAW, Γ point, dipole correction) then relaxed it for up to 12 steps, towards 0.12 eV/Å. Atoms tagged 0 stayed where the potentials put them, and those tagged 2 moved as one body. The undoped stacks' and crystalline oxides' values were calculated beforehand in the DFT code, with the same PAW files. A threshold shift is the vacuum step of a blank, which is the same stack with a layer of HfO₂, less this stack's. The blank's layer has as many cations as this one. What HSE06 adds to the blank is taken from a blank with eight. No cell was tested for whether bonds still join the silica to the hafnia.", "check_against_measurements": "At this dose the method failed its check. With La, Al and Y, mean shifts from the blank were 0.165 V off, where predicting no shift gives 0.166, though the three came out in the measured order. From the stack with no layer, which wasn't the check's zero, they were 0.05 V off. The measured values were interpolated or scaled from other doses, and the other elements and quantities are unchecked at this one. No measured shift was compared for Ge. No measured shift was compared for Li.", "limits": "There is no silicon channel, gate metal or fixed charge, and the layer was put at the interface by hand. The potentials have no explicit long-range electrostatics. PET-MAD's energies favour large dipoles more than r²SCAN's do, so it probably exaggerates differences between layers. The slab's free faces can set its gap. The melt's height is fixed by an assumed volume for each oxide, which the added thickness mostly repeats.", "note": "This is one small glass. Its step scatters from glass to glass by 0.6 to 1.2 V, depending on the layer, so only the mean of many is a prediction. A state's shares are as the DFT code divides it among the atoms, and another division would give other shares.", "zero_of_the_shifts": "The blank only adds HfO₂ to HfO₂, which should shift nothing, yet its vacuum step lies 0.21 ± 0.05 V from that of the stack with no layer, for an unknown cause. So the zero of these shifts is unsure by about that much, and those from the blank were mostly more negative than the measured ones.", "threshold_shift_of_all_cells_V": {"mean": -0.476, "standard_error": 0.076, "cells": 126, "mean_from_the_stack_with_no_layer": -0.257}, "r2SCAN": {"vacuum_step_hafnia_less_silica_eV": -0.448, "slab_gap_eV": 4.013, "highest_filled_state_shares": {"O": 0.95, "Si": 0.0, "Hf": 0.05, "Li": 0.0, "Ge": 0.0}, "lowest_empty_state_shares": {"O": 0.6, "Si": 0.1, "Hf": 0.07, "Li": 0.01, "Ge": 0.22}, "threshold_shift_V": -0.895, "largest_force_left_eV_per_angstrom": 0.098, "dopants": {"Ge": {"effective_coordination_number": 3.96, "oxygen_bond_angstrom": 1.756, "share_of_its_oxygens_on_Si": 0.57, "share_of_its_oxygens_on_Hf": 0.29}, "Li": {"effective_coordination_number": 3.47, "oxygen_bond_angstrom": 2.021, "share_of_its_oxygens_on_Si": 0.5, "share_of_its_oxygens_on_Hf": 0.62}}, "Si_O_Si_bridges": 44, "oxygens_on_one_Si": 8, "O_O_bonds": 0}, "structure_from_the_learned_potentials": {"cell_angstrom": [10.5, 10.5, 27.0], "elements": "O O O O O Si Si O Si Si Si O Si Si O O O Si O Si Si O O Si Si Si O O O O O Si O O O O O O O O Si O O O Si O O O O O O O O Si O O O Si Si O Si Si Si O Si O Si O O O O O Hf O O O Hf O Hf O O O O O O O Hf O O O Hf Hf O O O O Hf O O O O O O Hf Hf O Hf O Hf O O Hf O O Hf Hf O O Hf O Hf O Hf O Hf O Hf O O Hf O Hf O O Hf O O O O O O O Hf Hf O Li O O O Li Ge O Ge", "tags": "101011000000111100101101001100010011001110100001010111001011010010110110211222221212112212212221212111111112222111222112211211122212121221211211111111111", "positions_angstrom": [[0.81, 8.055, 11.272], [6.463, 9.793, 5.105], [4.471, 4.632, 15.327], [7.145, 3.904, 5.485], [8.233, 5.345, 12.322], [9.354, 0.705, 8.859], [5.062, 9.721, 5.943], [4.737, 3.018, 6.029], [2.286, 0.317, 6.022], [1.471, 7.931, 7.291], [6.609, 5.971, 8.378], [3.157, 4.156, 7.759], [4.296, 4.332, 13.728], [0.691, 6.498, 10.745], [1.273, 8.313, 8.852], [2.423, 2.58, 16.126], [5.326, 6.929, 8.003], [5.747, 4.28, 6.22], [1.811, 5.566, 17.614], [3.699, 2.698, 7.218], [0.756, 9.204, 10.093], [2.703, 3.989, 13.432], [3.79, 0.089, 5.386], [6.082, 2.19, 12.191], [8.681, 3.822, 6.053], [6.807, 9.943, 8.372], [9.844, 9.882, 9.674], [6.011, 8.212, 12.237], [4.597, 8.189, 5.833], [6.177, 4.528, 7.771], [0.676, 4.201, 8.397], [4.224, 2.529, 10.003], [8.748, 3.639, 7.673], [8.982, 10.395, 5.165], [1.841, 5.939, 9.727], [7.013, 5.911, 9.953], [1.889, 9.407, 6.734], [8.011, 6.479, 7.657], [10.008, 2.018, 9.521], [7.726, 0.743, 8.805], [2.17, 4.506, 9.01], [4.516, 2.015, 8.437], [7.576, 2.622, 12.659], [9.978, 0.842, 7.382], [9.97, 1.032, 5.766], [5.452, 10.163, 7.482], [8.366, 7.775, 5.342], [3.041, 3.678, 10.116], [2.732, 6.909, 7.039], [0.86, 5.678, 12.099], [0.962, 0.732, 5.158], [2.836, 0.128, 13.152], [3.583, 1.476, 11.02], [5.148, 7.247, 13.281], [9.45, 2.54, 5.406], [2.49, 1.681, 6.896], [8.026, 4.318, 15.021], [7.912, 9.303, 5.684], [5.711, 9.534, 11.304], [6.429, 9.322, 9.84], [9.066, 6.73, 6.397], [8.405, 5.5, 10.712], [4.341, 6.862, 6.694], [4.889, 5.607, 5.789], [3.019, 0.083, 11.54], [9.337, 5.275, 5.715], [9.772, 3.503, 8.914], [4.893, 5.635, 12.915], [0.046, 7.358, 6.727], [5.022, 2.88, 13.31], [8.984, 4.107, 10.174], [7.828, 9.237, 7.317], [9.583, 9.344, 20.355], [1.077, 7.929, 17.124], [1.632, 2.357, 18.409], [0.196, 0.594, 20.076], [6.915, 7.594, 21.446], [5.763, 2.344, 21.886], [4.324, 2.342, 20.366], [2.955, 9.336, 21.828], [5.645, 2.859, 10.748], [0.511, 5.844, 21.892], [10.256, 3.507, 13.415], [5.764, 5.847, 21.886], [9.292, 7.494, 16.062], [7.581, 9.47, 16.353], [6.915, 4.095, 21.452], [2.954, 5.839, 21.84], [3.809, 9.333, 18.201], [0.197, 4.092, 20.079], [9.58, 2.344, 20.358], [2.836, 7.44, 17.824], [2.918, 0.592, 19.881], [5.444, 4.092, 20.07], [2.955, 2.334, 21.844], [0.908, 5.929, 14.66], [9.582, 5.844, 20.354], [4.248, 2.405, 18.226], [0.511, 2.341, 21.895], [9.628, 6.505, 10.278], [9.383, 2.295, 18.21], [7.193, 2.404, 16.886], [6.06, 0.517, 12.024], [2.915, 3.824, 17.723], [8.063, 7.569, 17.702], [4.11, 9.485, 11.063], [10.266, 9.357, 16.282], [5.445, 7.59, 20.06], [4.326, 5.84, 20.365], [2.921, 7.58, 19.88], [8.202, 2.348, 21.824], [2.81, 9.197, 14.61], [3.786, 7.801, 16.093], [7.091, 5.592, 17.16], [1.663, 7.589, 21.465], [1.662, 4.089, 21.471], [8.171, 4.094, 19.867], [9.284, 9.288, 18.203], [5.384, 6.14, 16.355], [8.171, 0.598, 19.866], [6.912, 0.595, 21.449], [9.387, 5.932, 18.166], [0.438, 2.07, 16.831], [8.202, 9.345, 21.816], [0.188, 6.04, 16.559], [10.278, 3.982, 16.415], [7.91, 0.713, 17.618], [2.919, 4.082, 19.887], [0.512, 9.342, 21.893], [4.328, 9.34, 20.358], [1.382, 0.116, 16.886], [1.664, 0.59, 21.467], [9.511, 0.746, 16.137], [0.199, 7.595, 20.071], [8.281, 3.955, 17.088], [5.764, 9.344, 21.879], [8.203, 5.848, 21.818], [6.048, 7.759, 17.554], [8.173, 7.592, 19.864], [5.927, 0.303, 17.711], [3.927, 0.036, 15.732], [5.442, 0.594, 20.064], [5.558, 9.379, 16.528], [3.136, 0.75, 17.71], [1.67, 10.371, 10.678], [3.415, 1.719, 14.594], [0.862, 8.959, 14.583], [4.209, 5.756, 18.058], [3.666, 7.914, 13.401], [0.551, 7.483, 13.408], [8.495, 3.945, 13.418], [5.91, 7.276, 14.721], [1.083, 4.657, 13.493]]}, "structure_after_r2SCAN": {"cell_angstrom": [10.5, 10.5, 27.0], "elements": "O O O O O Si Si O Si Si Si O Si Si O O O Si O Si Si O O Si Si Si O O O O O Si O O O O O O O O Si O O O Si O O O O O O O O Si O O O Si Si O Si Si Si O Si O Si O O O O O Hf O O O Hf O Hf O O O O O O O Hf O O O Hf Hf O O O O Hf O O O O O O Hf Hf O Hf O Hf O O Hf O O Hf Hf O O Hf O Hf O Hf O Hf O Hf O O Hf O Hf O O Hf O O O O O O O Hf Hf O Li O O O Li Ge O Ge", "tags": "101011000000111100101101001100010011001110100001010111001011010010110110211222221212112212212221212111111112222111222112211211122212121221211211111111111", "positions_angstrom": [[0.774, 7.992, 11.227], [6.463, 9.793, 5.105], [4.43, 4.453, 15.15], [7.145, 3.904, 5.485], [8.284, 5.34, 12.271], [9.344, 0.703, 8.859], [5.062, 9.721, 5.943], [4.737, 3.018, 6.029], [2.286, 0.317, 6.022], [1.471, 7.931, 7.291], [6.609, 5.971, 8.378], [3.157, 4.156, 7.759], [4.297, 4.193, 13.542], [0.68, 6.473, 10.6], [1.239, 8.306, 8.838], [2.45, 2.492, 15.655], [5.326, 6.929, 8.003], [5.747, 4.28, 6.22], [1.927, 5.277, 17.299], [3.699, 2.698, 7.218], [0.713, 9.176, 10.088], [2.755, 3.855, 13.088], [3.79, 0.089, 5.386], [6.127, 2.101, 12.092], [8.681, 3.822, 6.053], [6.807, 9.943, 8.372], [9.809, 9.869, 9.668], [6.012, 8.116, 12.098], [4.597, 8.189, 5.833], [6.177, 4.528, 7.771], [0.676, 4.201, 8.397], [4.207, 2.506, 9.995], [8.748, 3.639, 7.673], [8.982, 10.395, 5.165], [1.895, 5.977, 9.622], [7.005, 5.906, 9.947], [1.889, 9.407, 6.734], [8.011, 6.479, 7.657], [10.017, 2.009, 9.515], [7.714, 0.753, 8.796], [2.177, 4.501, 8.999], [4.516, 2.015, 8.437], [7.621, 2.553, 12.503], [9.978, 0.842, 7.382], [9.97, 1.032, 5.766], [5.452, 10.163, 7.482], [8.366, 7.775, 5.342], [3.036, 3.668, 10.106], [2.732, 6.909, 7.039], [0.778, 5.506, 11.858], [0.962, 0.732, 5.158], [2.845, 0.015, 13.073], [3.559, 1.444, 10.993], [5.148, 7.13, 13.115], [9.45, 2.54, 5.406], [2.49, 1.681, 6.896], [8.044, 4.218, 14.875], [7.912, 9.303, 5.684], [5.707, 9.464, 11.226], [6.463, 9.258, 9.792], [9.066, 6.73, 6.397], [8.422, 5.504, 10.662], [4.341, 6.862, 6.694], [4.889, 5.607, 5.789], [3.019, 0.023, 11.472], [9.337, 5.275, 5.715], [9.775, 3.492, 8.909], [4.91, 5.512, 12.762], [0.046, 7.358, 6.727], [5.063, 2.748, 13.21], [8.975, 4.091, 10.155], [7.828, 9.237, 7.317], [9.709, 9.04, 20.004], [1.179, 7.679, 16.742], [1.803, 2.011, 17.97], [0.322, 0.29, 19.725], [7.04, 7.29, 21.095], [5.889, 2.04, 21.535], [4.45, 2.038, 20.015], [3.081, 9.032, 21.477], [5.655, 2.802, 10.681], [0.637, 5.54, 21.54], [10.272, 3.347, 13.183], [5.89, 5.543, 21.535], [9.377, 7.173, 15.749], [7.797, 9.243, 15.9], [7.041, 3.791, 21.1], [3.08, 5.535, 21.488], [3.884, 9.039, 17.895], [0.322, 3.788, 19.728], [9.706, 2.04, 20.007], [2.915, 7.162, 17.496], [3.044, 0.288, 19.53], [5.569, 3.788, 19.719], [3.08, 2.03, 21.494], [1.032, 5.72, 14.388], [9.708, 5.54, 20.003], [4.373, 2.093, 17.832], [0.637, 2.037, 21.544], [9.617, 6.497, 10.123], [9.544, 2.001, 17.881], [7.305, 2.154, 16.647], [6.079, 0.433, 11.946], [3.08, 3.548, 17.3], [8.19, 7.263, 17.406], [4.114, 9.456, 10.935], [10.288, 9.073, 15.889], [5.571, 7.286, 19.709], [4.452, 5.536, 20.014], [3.047, 7.276, 19.529], [8.328, 2.044, 21.472], [2.778, 9.032, 14.51], [3.873, 7.587, 15.81], [7.157, 5.308, 17.041], [1.789, 7.285, 21.114], [1.787, 3.785, 21.12], [8.297, 3.79, 19.516], [9.395, 9.001, 17.859], [5.533, 5.892, 16.122], [8.297, 0.294, 19.515], [7.038, 0.291, 21.098], [9.507, 5.634, 17.859], [0.589, 1.825, 16.414], [8.328, 9.041, 21.465], [0.301, 5.749, 16.261], [10.332, 3.716, 16.111], [8.065, 0.437, 17.282], [3.044, 3.778, 19.536], [0.638, 9.038, 21.542], [4.454, 9.036, 20.006], [1.612, -0.182, 16.276], [1.789, 0.286, 21.116], [9.649, 0.503, 15.796], [0.325, 7.291, 19.72], [8.402, 3.68, 16.959], [5.889, 9.04, 21.528], [8.329, 5.544, 21.467], [6.204, 7.545, 17.196], [8.299, 7.288, 19.513], [6.127, -0.07, 17.378], [4.139, -0.171, 15.448], [5.567, 0.29, 19.713], [5.778, 9.112, 16.067], [3.28, 0.42, 17.377], [1.656, 10.334, 10.628], [3.527, 1.483, 14.297], [0.836, 8.717, 14.209], [4.333, 5.507, 17.745], [3.689, 7.827, 13.228], [0.468, 7.23, 13.214], [8.538, 3.864, 13.278], [5.992, 7.148, 14.512], [1.126, 4.459, 13.212]]}, "run_times": ["melt and quench of 2 cells with the learned potential PET-MAD, 64 runs (153 atoms): 1,897 to 5,195 s each on 4 vCPUs (AMD EPYC, Intel Xeon).", "r²SCAN relaxation, 127 runs (153 atoms): 91 to 842 s each on 16 vCPUs (AMD EPYC, Intel Xeon).", "HSE06 single point, 4 runs (153 atoms): 380 to 517 s each on 16 vCPUs (AMD EPYC)."]}